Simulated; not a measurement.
{"formula": "La2Ni3IrP4", "space_group": "P-4m2", "property": "magnetic ground state among collinear orders", "method": {"name": "r²SCAN", "program": "dft", "known_error": "On metals of V to Ni other than oxides and halides in our tests, it told rightly whether a magnet has a net moment or is an antiferromagnet in 82 of 96, made strong magnets' net moments 14% too large on average, and gave moments to 13 of 22 that have no magnetic order. Its competing phases and elements may have used any of our builds. Put on one zero, their energies agreed within 0.13 meV per atom in nine of ten, but about one magnetic run in fifty ended in another state."}, "notes": ["The moments are spins alone, and a site's is that within a sphere whose radius is about 0.4 of its atom's shortest bond.", "A label such as Ni1 counts that element's sites, in the structure's order.", "The values with spin–orbit coupling rest on a further run, with no atom moved and the spins started along c. All the others leave it out.", "The polarisation is averaged over about 0.1 eV.", "Moments that are too large can reverse the polarisation's sign, as they do in iron.", "In our tests r²SCAN made most magnetic metals' net moments too large, a few by over half. A weak moment can be several times too large, and even a large one may not be real."], "caution": "Some of these results are doubtful; see the notes after them.", "values": {"magnetic_order": "ferromagnetic", "kind_of_order_is_decided_in_this_method": false, "net_moment_μB_per_formula_unit": 1.26, "magnetisation_T": 0.093, "site_moments_μB": {"Ni1": 0.71, "Ir": 0.37, "P3": 0.05}, "spin_polarisation_at_fermi_level_percent": 25, "with_spin_orbit": {"sizes_of_spin_moments_μB": {"Ni": {"from": 0.01, "to": 0.67}, "Ir": 0.34}, "net_spin_moment_μB_per_formula_unit": 1.14}, "without_it_on_the_same_k_points": {"sizes_of_spin_moments_μB": {"Ni": {"from": 0.01, "to": 0.71}, "Ir": 0.37}, "net_spin_moment_μB_per_formula_unit": 1.2}, "list_of_orders": [{"order": "parallel spins", "energy_meV_per_magnetic_atom": 0}, {"order": "spins opposed in none of the Ir–Ni1 pairs at 2.90 Å, none of the Ni1–Ni1 pairs at 4.10 Å and all at 9.43 Å", "energy_meV_per_magnetic_atom": 1.8}, {"order": "spins opposed in half of the Ni1–Ni1 pairs at 4.10 Å and none at 9.43 Å (0.4 μB on Ni and no moment on Ir)", "energy_meV_per_magnetic_atom": 16.0}]}, "structure": {"cell": {"a": 4.1, "c": 9.435}, "sites": [["La", "2g", 0, 0.5, 0.2592], ["Ni", "1a", 0, 0, 0], ["Ni", "2g", 0, 0.5, 0.6085], ["Ir", "1b", 0.5, 0.5, 0], ["P", "1c", 0.5, 0.5, 0.5], ["P", "1d", 0, 0, 0.5], ["P", "2g", 0, 0.5, 0.8635]], "relaxed_in": "r²SCAN", "starting_structure": "a calculated one from the Alexandria database"}, "ground_state": {"method": "r²SCAN", "program": "dft", "energy_above_hull_meV_per_atom": 64}, "notes_on_the_results": {"notes": ["By their coarse meshes of k-points, the list's energies can be several meV off.", "The magnetic order is undecided, since the lowest states are too close to rank with confidence. One of them has opposed spins and no net moment, and the values are for another.", "This is the lowest state found from 11 collinear starts. The list's distances and energies, per magnetic atom, are from rougher runs with fewer k-points, on the structure relaxed from parallel spins. With the full k-points, and relaxed only where that promised a gain, the best other state lies 1.9 meV per magnetic atom higher. The list leaves out further states, from +16.8 up. The atoms that count as magnetic here are 1/3 of the Ni and all of the Ir."]}}